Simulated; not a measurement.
{"formula": "La2PdGe3", "space_group": "Imm2", "property": "optical response and colour of a metal", "method": {"name": "r²SCAN", "program": "dft", "known_error": "In our tests on 21 metals, its reflectance near 633 nm missed the measured one by 4 percentage points in the median, but by 19 to 28 in copper, TiN and AuAl₂, and in an earlier test by 38 in VN."}, "notes": ["The spectrum is that of independent particles, without local fields or spin–orbit coupling. The free electrons' damping isn't calculated, but taken as 0.1 eV. The transitions between bands are smeared by 0.1 eV, and their lifetimes, which would smooth peaks and dips, are left out.", "A reflectance is a flat surface's at normal incidence, and the colour is that of its mirror reflection in daylight. They and ε are means over polarisations. The film is free-standing and has that mean ε, and the sunlight is AM1.5G. The sphere is far smaller than the wavelength, and a value for a range is a mean over photon energy.", "r²SCAN misplaces the f levels of La, so the transitions from or to them are unreliable.", "The lowest plasmon is taken as the first energy at which ε₁ rises through zero with an ε₂ under 2, or under 5 if that zero is sharp. The strongest peak of energy loss can lie far higher. Over 8 eV ε₁ often grazes zero, so the plasmon can be many eV wide, and another zero could have counted. Its energy hasn't been tested against measurement."], "values": {"unscreened_plasma_energy_of_free_electrons_eV": 3.06, "least_unscreened_plasma_energy_over_polarisations_eV": 2.88, "polarisation_of_plasmon_and_onset": "none, as they are those of the mean ε", "lowest_plasmon_eV": 13.57, "interband_onset_eV": null, "reflectance_percent": {"450 nm": 44, "550 nm": 48, "633 nm": 46, "650 nm": 46}, "permittivity_at_633_nm": {"ε1": 5.0, "ε2": 17}, "interband_ε2": {"0.5 eV": 29, "0.75 eV": 21, "1 eV": 26, "1.25 eV": 27, "1.5 eV": 20, "2 eV": 17, "3 eV": 15, "5 eV": 8.7}, "colour_CIELAB": {"L*": 75, "a*": -1, "b*": 3, "C*": 3}, "sunlight_absorbed_by_an_opaque_piece_percent": 49, "daylight_through_a_10_nm_film_percent": 27, "width_of_hyperbolic_range_eV": 0.0, "absorption_of_a_small_sphere_in_water_um2_per_um3": {"400 to 700 nm": 14, "700 to 1350 nm": 6.1}, "mean_interband_ε2_from_800_to_2500_nm": 24}, "structure": {"cell": {"a": 4.245, "b": 4.41, "c": 14.885}, "sites": [["La", "2a", 0, 0, 0], ["La", "2b", 0, 0.5, 0.2518], ["Pd", "2a", 0, 0, 0.5856], ["Ge", "2a", 0, 0, 0.4206], ["Ge", "2b", 0, 0.5, 0.6631], ["Ge", "2b", 0, 0.5, 0.8294]], "relaxed_in": "r²SCAN", "starting_structure": "a calculated one, made by putting other elements into a structure from the Materials Project or the Crystallography Open Database and relaxing it with the learned potential PET-OMat"}, "ground_state": {"method": "r²SCAN", "program": "dft", "energy_above_hull_meV_per_atom": 28, "magnetic_order": "none"}, "notes_on_the_results": {"notes": ["The free electrons' plasma energy is 3.06 eV (3.2 along a, 3.1 along b and 2.9 along c). The mean ε₁ first rises through zero at 0.67 eV, but with an ε₂ of 25 that is too damped to count as a plasmon. The lowest zero that is sharp, or has little loss, is the plasmon at 13.57 eV.", "Up to 8 eV, the mean ε₂ of the transitions between bands has a local peak of 28 at 1.2 eV. It is already over 1 at 0.3 eV, the lowest energy that is looked at, so no onset is given. A clear window, in which it stays under 1 just above the plasmon, is looked for only where the plasmon lies under 5 eV.", "At 633 nm, by axis, ε is 4.1 + 17i along a, 8.0 + 10i along b and 2.9 + 24i along c. Depending on the polarisation, it reflects 48% along a, 37% along b and 55% along c, a contrast of 18 points.", "The absorption of a small sphere of it in water has no strong, clear peak between 0.5 and 5 eV, but rises to 58 μm² per μm³ by 5 eV. The sphere's plasmon needs ε₁ near −3.5 and a small ε₂.", "From 3.70 eV to 4.32 eV, ε₁ is negative for one polarisation and positive for another, and that is the widest of several such stretches. But to count as hyperbolic it has to be larger in size than ε₂ in both, and no such range is 0.05 eV wide. Within that stretch it comes nearest at 3.84 eV, where ε is −0.14 + 11i along a, 2.6 + 12i along b and −1.7 + 12i along c.", "The remaining notes are on the crystal's structure and ground state.", "The crystal lies 28 meV per atom above another structure of this formula, one from Alexandria in space group Fmmm."]}, "run_times": {"this_property": ["r²SCAN single point with independent-particle optics (6 atoms, 392 k-points, 69 empty bands): 58 min on 4 vCPUs (AMD EPYC)."]}}